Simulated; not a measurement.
{"formula": "C28H26FeN4O18", "space_group": "P-1", "property": "Bader charges", "method": {"name": "r²SCAN+rVV10, with Bader's analysis of the density", "program": "our DFT code", "known_error": "In our tests on over 100 crystals, our DFT code's and VASP's mean charges of an element differed by 0.01 e in the median, and by about 0.3 e at most, in perchlorates, where our DFT code's match a calculation with all the electrons."}, "notes": ["Sites are numbered by element in the order of the structure's list, and are given only where an element's atoms differ by 0.05 e or more.", "A Bader charge is not an oxidation state: in a salt it's usually smaller, and in an alloy it also counts how the atoms share the space.", "Our own script averages the atoms' charges, and gives any maximum of the density on a bond between two like atoms of a non-metal or metalloid to those atoms.", "Electrons between the atoms, as in an electride, count as an atom's unless the density has a maximum there.", "The remaining notes are on the crystal's structure and ground state.", "Without a U, r²SCAN+rVV10 can turn an insulating salt or complex with moments into a metal.", "r²SCAN+rVV10 can give a metal moments that are too large, or that the real one lacks, and can choose the wrong order."], "caution": "The crystal's structure or ground state is in some doubt; see the notes after the results.", "structure": {"cell": {"a": 6.552, "b": 9.988, "c": 10.762, "alpha": 101.89, "beta": 96.39, "gamma": 96.03}, "sites": [["N", "2i", 0.1416, 0.6043, 0.3231], ["N", "2i", 0.3472, 0.2977, 0.6383], ["H", "2i", 0.1102, 0.4992, 0.2792], ["H", "2i", 0.1235, 0.6641, 0.1503], ["H", "2i", 0.1667, 0.5531, 0.5004], ["H", "2i", 0.1819, 0.9124, 0.2525], ["H", "2i", 0.2312, 0.7941, 0.6195], ["H", "2i", 0.2629, -0.0106, 0.7085], ["H", "2i", 0.2518, 0.4632, 0.9608], ["H", "2i", 0.2708, 0.1069, 0.342], ["H", "2i", 0.3439, 0.2371, 0.8111], ["H", "2i", 0.3615, 0.8919, 0.0376], ["H", "2i", 0.3546, 0.3466, 0.46], ["H", "2i", 0.3832, 0.4034, 0.6814], ["H", "2i", 0.4019, 0.0574, 0.1078], ["Fe", "1a", 0, 0, 0], ["C", "2i", 0.0298, 0.2454, 0.1845], ["C", "2i", 0.1077, 0.2874, 0.065], ["C", "2i", 0.1458, 0.7008, 0.253], ["C", "2i", 0.17, 0.6374, 0.4516], ["C", "2i", 0.1809, 0.8383, 0.3127], ["C", "2i", 0.2068, 0.773, 0.5162], ["C", "2i", 0.2139, 0.8782, 0.4474], ["C", "2i", 0.2578, 0.0234, 0.5139], ["C", "2i", 0.2822, 0.0635, 0.6488], ["C", "2i", 0.2816, 0.1281, 0.4451], ["C", "2i", 0.3259, 0.2008, 0.7081], ["C", "2i", 0.3273, 0.2635, 0.5094], ["C", "2i", 0.3677, 0.6219, 0.8997], ["C", "2i", 0.4503, 0.6634, 0.781], ["O", "2i", 0.0237, 0.8835, 0.8273], ["O", "2i", 0.0215, 0.336, 0.2804], ["O", "2i", 0.1063, 0.1895, 0.969], ["O", "2i", 0.1641, 0.4122, 0.072], ["O", "2i", 0.3001, 0.976, 0.0669], ["O", "2i", 0.3095, 0.4892, 0.8827], ["O", "2i", 0.3575, 0.7066, 0.9978], ["O", "2i", 0.4526, 0.5681, 0.6854], ["O", "2i", 0.5074, 0.789, 0.7917]], "relaxed_in": "r²SCAN+rVV10", "starting_structure": "a measured one from the Crystallography Open Database"}, "values": {"mean_charges_e": {"N": -1.38, "H": 0.33, "Fe": 1.8, "C": 0.64, "O": -1.26}, "charges_of_unlike_sites_e": {"H1": 0.56, "H2": 0.17, "H3": 0.13, "H4": 0.12, "H5": 0.14, "H6": 0.12, "H7": 0.66, "H8": 0.13, "H9": 0.16, "H10": 0.65, "H11": 0.17, "H12": 0.56, "H13": 0.66, "C1": 1.75, "C2": 1.73, "C3": 0.5, "C4": 0.49, "C5": 0.0, "C6": 0.02, "C7": 0.0, "C8": -0.01, "C9": 0.0, "C10": 0.02, "C11": 0.47, "C12": 0.47, "C13": 1.68, "C14": 1.81}, "mean_basin_volumes_Å3": {"N": 13.1, "H": 3.8, "Fe": 8.3, "C": 8.2, "O": 16.1}}, "ground_state": {"method": "r²SCAN+rVV10", "program": "our DFT code", "energy_above_hull_meV_per_atom": 178, "magnetic_order": "ferromagnetic", "kind_of_order_is_decided_in_this_method": false}, "notes_on_the_results": {"notes": ["The remaining notes are on the crystal's structure and ground state.", "Its volume ends 7% smaller and its cell's a ends 8% shorter than in the measured structure from which it began. The calculation leaves out thermal and zero-point expansion.", "The magnetic order is undecided, since the lowest states are too close to rank with confidence.", "The ground state's Fermi level lies about 0.1 eV above a gap of about 1.4 eV, with 1 electron between them for every 77 atoms, and about 0.9 eV below a gap of about 0.5 eV, with 6 holes between them for every 77 atoms."]}, "run_times": {"this_property": ["Our DFT code, r²SCAN+rVV10 single point with Bader charges, with its SCF unconverged (77 atoms, 160 k-points, spin-polarised): 25 min on 16 vCPUs (Intel Xeon).", "Our DFT code, r²SCAN+rVV10 single point with Bader charges (77 atoms, 160 k-points, spin-polarised): 80 min on 32 vCPUs (Intel Xeon).", "Together these used 49 vCPU-hours."]}}